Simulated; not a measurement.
{"formula": "RbK2CoH6", "space_group": "Fm-3m", "property": "orbital make-up of the electronic states", "method": {"name": "r²SCAN, with Löwdin's projections of the states", "program": "our DFT code", "known_error": "In our tests on 61 crystals, our DFT code and VASP agreed within 0.05 eV on a centre and 1 point on a share nine times in ten, but another choice of orbitals often changes a share by 10 to 60% of itself, and typically moves a centre by 0.1 eV, or by 0.3 for an early metal's d and 0.7 for a metal's p."}, "notes": ["Our DFT code projects the states on free atoms' orbitals, made orthogonal by Löwdin's method, and our own script averages over energy, so counts and shares are approximate.", "A shell's centre is the mean energy of the middle 80% of its filled states, over all its element's atoms, and its marks are the means around their 10% and 90% points. Its count includes its share of the bonds, so a formally empty shell has one too.", "Energies are from the valence-band top, and states are counted down to −12 eV, or −17 for Rb 4p and K 3p. A shell may have gaps between its marks, so its centre is a mean and needn't be a level. Weight in a distant band can pull a mark far out, and the centre too.", "The shares of the highest filled and the lowest empty state are means over any states that are degenerate with them. Those within 0.3 eV can differ, since a flatter band nearby can outweigh that state.", "The rest of the states lies in shells that aren't named, such as most elements' outer s, or in no orbital, as between the atoms. At the lowest empty state it is so large that the named shells are a poor description. Most metals' empty p shells aren't projected on, so their neighbours' counts and shares take in part of that weight.", "These states are calculated without spin–orbit coupling, which would split Rb 4p.", "The remaining notes are on the crystal's structure and ground state.", "The gap in r²SCAN is typically 20 to 30% too narrow, by our tests."], "structure": {"cell": {"a": 8.302}, "sites": [["Rb", "4a", 0, 0, 0], ["K", "8c", 0.25, 0.25, 0.25], ["Co", "4b", 0.5, 0.5, 0.5], ["H", "24e", 0.3137, 0, 0]], "relaxed_in": "r²SCAN", "starting_structure": "a calculated one from the Alexandria database"}, "values": {"filled_shells": {"Rb 4p": {"electrons_per_atom": 6.0, "centre_eV": -11.69, "lower_mark_eV": -11.7, "upper_mark_eV": -11.7}, "K 3p": {"electrons_per_atom": 6.0, "centre_eV": -14.13, "lower_mark_eV": -14.2, "upper_mark_eV": -14.1}, "Co 3d": {"electrons_per_atom": 8.0, "centre_eV": -0.59, "lower_mark_eV": -2.8, "upper_mark_eV": 0.0}, "H 1s": {"electrons_per_atom": 1.4, "centre_eV": -2.53, "lower_mark_eV": -5.2, "upper_mark_eV": -1.9}}, "shares_within_0.3_eV_of_the_valence_band_top_percent": {"Co 3d": 97, "the rest": 3}, "shares_within_0.3_eV_of_the_conduction_band_bottom_percent": {"Co 3d": 38, "H 1s": 24, "the rest": 38}, "shares_of_the_highest_filled_state_percent": {"Co 3d": 98, "the rest": 2}, "shares_of_the_lowest_empty_state_percent": {"Co 3d": 40, "H 1s": 20, "the rest": 40}}, "ground_state": {"method": "r²SCAN", "program": "our DFT code", "energy_above_hull_meV_per_atom": 18, "magnetic_order": "none"}, "notes_on_the_results": {"notes": ["The highest energy at which Rb 4p holds most of the states is −11.65 eV, and the next band begins 5.65 eV above that. The highest energy at which K 3p holds most of the states is −14.00 eV, and the next band begins 2.25 eV above that."]}, "run_times": {"this_property": ["Our DFT code, r²SCAN single point with density of states (10 atoms, 6×6×6 k-mesh, 12×12×12 k-mesh for the density of states): 3 s on 16 vCPUs (AMD EPYC)."]}}